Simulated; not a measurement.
{"formula": "Ba5Cd2Sb4O2", "space_group": "C2/m", "property": "surface energy and band edges", "of": {"face": "(2 0 -1)", "terminations": ["half a plane of Sb, with BaSb at 0.60 Å beneath it as cut", "half a plane of Sb, with BaO at 1.97 Å beneath it as cut"]}, "method": {"name": "r²SCAN+rVV10 on a slab", "program": "dft"}, "notes": ["The cut leaves half of one plane on each side, and a face that ends in a whole plane can have very different values.", "The slab's two sides differ, so its energy and stress are their means, and any pair of numbers is in the order of the terminations.", "The slab is bare and stoichiometric. A learned potential (PET-OMat) chose its cut and starting positions, from which r²SCAN+rVV10 relaxed it, with its middle held.", "The values leave out spin–orbit coupling."], "caution": "Some of these results are doubtful; see the notes after them.", "values": {"mean_surface_energy_J_per_m2": null, "ionisation_energy_eV": null, "electron_affinity_eV": null}, "structure": {"cell": {"a": 17.197, "b": 4.945, "c": 12.218, "beta": 132.47}, "sites": [["Ba", "2a", 0, 0, 0], ["Ba", "4i", 0.0268, 0, 0.7043], ["Ba", "4i", 0.3021, 0, 0.6507], ["Cd", "4i", 0.2612, 0, 0.1239], ["Sb", "4i", 0.3649, 0, 0.0097], ["Sb", "4i", 0.3926, 0, 0.4348], ["O", "4i", 0.126, 0, 0.3062]], "relaxed_in": "r²SCAN+rVV10", "starting_structure": "a measured one from the Crystallography Open Database", "slab": {"atoms": 78, "thickness_A": 25.8, "surface_cell": {"a": 9.35, "b": 9.89, "gamma": 74.7}}}, "ground_state": {"method": "r²SCAN+rVV10", "program": "dft", "energy_above_hull_meV_per_atom": 0, "magnetic_order": "none"}, "notes_on_the_results": {"notes": ["More than 3.5 Å below the face, neighbouring atoms move 0.7 Å against each other as the slab relaxes, so it may no longer be a piece of this crystal. So its figures are unreliable, and none is given as a value.", "The cut breaks 10.1 Ba–Sb (3.45 to 3.74 Å), 3.4 Cd–Sb (2.91 to 2.95 Å) and 2.2 Ba–O (2.54 Å) bonds per nm², besides 2.2 Ba–Cd (3.65 Å) contacts, for the two new faces together.", "The remaining notes are on the crystal's structure and ground state.", "In r²SCAN+rVV10, a gap as narrow as this crystal's is often half the real one, or less."], "on_the_method": {"known_error": "None applies, since it gives no value."}}, "run_times": {"this_property": ["The learned potential PET-OMat, first guess at the structure, which DFT may not use (13 atoms): 8 s on 4 vCPUs (AMD EPYC).", "The learned potential PET-OMat, screening and relaxations of candidate slabs, 3 runs (at most 128 atoms): from 56 s (1 face) to 5.9 min (15 faces) on 16 vCPUs, summing to 8.3 min.", "r²SCAN+rVV10 single point, 17 runs: from 15 s (13 atoms, 144 k-points) to 9.9 min (78 atoms, 36 k-points, cell with vacuum) on 16 vCPUs, summing to 38 min.", "r²SCAN+rVV10 single point, 2 runs: 20 s (13 atoms, 72 k-points) and 59 s (26 atoms, 8 k-points, cell with vacuum) on 4 vCPUs (AMD EPYC).", "r²SCAN+rVV10 relaxation in a fixed cell, 7 runs (cell with vacuum): from 52 s (26 atoms, 15 k-points, 6 steps) to 8.0 min (78 atoms, 16 k-points, 8 steps) on 16 vCPUs (AMD EPYC), summing to 18 min.", "r²SCAN+rVV10 single point with band energies, 2 runs (cell with vacuum): 1.8 min (39 atoms, 36 k-points, bands at 26 k-points) and 5.1 min (104 atoms, 9 k-points, bands at 14 k-points) on 16 vCPUs (AMD EPYC).", "r²SCAN+rVV10 single point with band energies (13 atoms, 60 k-points, bands at 1 k-point): 13 s on 4 vCPUs (AMD EPYC).", "HSE06 single point with band energies (13 atoms, 60 k-points, bands at 1 k-point): 26 s on 32 vCPUs (AMD EPYC).", "HSE06 single point with band energies (13 atoms, 60 k-points, bands at 5 k-points): 32 s on 32 vCPUs (AMD EPYC).", "HSE06 single point, 2 runs (cell with vacuum): 97 s (26 atoms, 8 k-points) and 5.0 min (65 atoms, 4 k-points) on 16 vCPUs (AMD EPYC).", "Together these used 21 vCPU-hours.", "These runs were for 4 cuts of its faces together."]}}